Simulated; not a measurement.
{"formula": "Sc6Sb2TeSe3", "space_group": "C2/m", "property": "optical response and colour of a metal", "method": {"name": "r²SCAN", "program": "dft", "known_error": "In our tests on 21 metals, its reflectance near 633 nm missed the measured one by 4 percentage points in the median, but by 19 to 28 in copper, TiN and AuAl₂, and in an earlier test by 38 in VN."}, "notes": ["The spectrum is that of independent particles, without local fields or spin–orbit coupling. The free electrons' damping isn't calculated, but taken as 0.1 eV. The transitions between bands are smeared by 0.1 eV, and their lifetimes, which would smooth peaks and dips, are left out.", "A reflectance is a flat surface's at normal incidence, and the colour is that of its mirror reflection in daylight. They and ε are means over polarisations. The film is free-standing and has that mean ε, and the sunlight is AM1.5G. The sphere is far smaller than the wavelength, and a value for a range is a mean over photon energy. The dip is the lowest clear local minimum from 390 to 750 nm, and its place is only rough.", "The lowest plasmon is taken as the first energy at which ε₁ rises through zero with an ε₂ under 2, or under 5 if that zero is sharp. The strongest peak of energy loss can lie far higher. Over 8 eV ε₁ often grazes zero, so the plasmon can be many eV wide, and another zero could have counted. Its energy hasn't been tested against measurement."], "values": {"unscreened_plasma_energy_of_free_electrons_eV": 3.09, "least_unscreened_plasma_energy_over_polarisations_eV": 2.62, "polarisation_of_plasmon_and_onset": "in the direction in which the crystal conducts best", "lowest_plasmon_eV": 17.22, "interband_onset_eV": null, "reflectance_percent": {"450 nm": 34, "550 nm": 30, "633 nm": 32, "650 nm": 33}, "permittivity_at_633_nm": {"ε1": 2.4, "ε2": 7.6}, "dip_in_reflectance": {"wavelength_nm": 570, "reflectance_percent": 30}, "interband_ε2": {"0.5 eV": 31, "0.75 eV": 16, "1 eV": 14, "1.25 eV": 10, "1.5 eV": 9.3, "2 eV": 7.3, "3 eV": 8.9, "5 eV": 7.6}, "colour_CIELAB": {"L*": 62, "a*": 2, "b*": -4, "C*": 4}, "sunlight_absorbed_by_an_opaque_piece_percent": 56, "daylight_through_a_10_nm_film_percent": 49, "width_of_hyperbolic_range_eV": 0.0, "absorption_of_a_small_sphere_in_water_um2_per_um3": {"400 to 700 nm": 17, "700 to 1350 nm": 13}, "mean_interband_ε2_from_800_to_2500_nm": 14}, "structure": {"cell": {"a": 17.513, "b": 3.999, "c": 8.049, "beta": 103.7}, "sites": [["Sc", "4i", 0.163, 0, 0.5913], ["Sc", "4i", 0.1748, 0, 0.0781], ["Sc", "4i", 0.4971, 0, 0.2731], ["Sb", "4i", 0.3334, 0, 0.6677], ["Te", "2a", 0, 0, 0], ["Se", "2c", 0, 0, 0.5], ["Se", "4i", 0.3354, 0, 0.1663]], "relaxed_in": "r²SCAN", "starting_structure": "a calculated one from the Alexandria database"}, "ground_state": {"method": "r²SCAN", "program": "dft", "energy_above_hull_meV_per_atom": 45, "magnetic_order": "none"}, "notes_on_the_results": {"notes": ["The free electrons' plasma energy is 3.09 eV (3.6 along b, 3.0 at 43° from c and 2.6 at 30° from a). The plasmon is given for light polarised in the direction in which the crystal conducts best. That polarisation's ε₁ first rises through zero at 1.46 eV, but with an ε₂ of 7.7 that is too damped to count as a plasmon. The lowest zero that is sharp, or has little loss, is the plasmon at 17.22 eV.", "Up to 8 eV, the mean ε₂ of the transitions between bands has a local peak of 8.9 at 3.0 eV. For light polarised in the direction in which the crystal conducts best, the ε₂ of the transitions between bands is already over 1 at 0.3 eV, the lowest energy that is looked at, so no onset is given. A clear window, in which it stays under 1 just above the plasmon, is looked for only where the plasmon lies under 5 eV.", "At 633 nm, depending on the polarisation, the reflectance runs from 29 to 38%, a contrast of 10 points by the unrounded values.", "The absorption of a small sphere of it in water has no strong, clear peak between 0.5 and 5 eV, but rises to 48 μm² per μm³ by 5 eV. The sphere's plasmon needs ε₁ near −3.5 and a small ε₂.", "From 6.15 eV to 7.05 eV, ε₁ is negative for one polarisation and positive for another, and that is the widest of several such stretches. But to count as hyperbolic it has to be larger in size than ε₂ in both, and no such range is 0.05 eV wide. Within that stretch it comes nearest at 6.47 eV, where ε is −0.56 + 6.3i at 35° from a and 0.56 + 6.2i at 49° from c."]}, "run_times": {"this_property": ["r²SCAN single point with independent-particle optics (12 atoms, 240 k-points, 120-point k-mesh for the optics, 189 bands, k·p interpolation between the k-points): 66 s on 16 vCPUs (AMD EPYC)."]}}